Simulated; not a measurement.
{"formula": "USiAsO", "space_group": "Pmmn", "property": "band gap", "method": {"name": "HSE06, without phonons or spin–orbit coupling", "program": "dft", "known_error": "In our tests HSE06 left no gap in two magnets that are measured to have one of about 1 eV or more."}, "notes": ["The calculation keeps the crystal's symmetry, so it could miss a gap that needs orbitals or charges to order, or atoms to pair.", "The remaining notes are on the crystal's structure and ground state.", "A partly filled 5f shell has several states in r²SCAN, and a calculation can end in one that is up to 0.1 eV per atom above the lowest, with another gap and another ranking of the magnetic orders. In our tests, r²SCAN's volumes for metals with moments on uranium ran from 4% too small to 7% too large. An order of the 5f electrons can distort a crystal far more here than it really does: in our tests it strained a cubic one by 3.5%.", "DFT can miss strong correlation in the 5f bands of uranium, so the real states at the Fermi level may be quite different.", "r²SCAN can give a metal moments that are too large, or that the real one lacks, and can choose the wrong order."], "caution": "The crystal's structure or ground state is in some doubt; see the notes after the results.", "structure": {"origin_choice": 2, "cell": {"a": 3.632, "b": 3.89, "c": 10.363}, "sites": [["U", "2a", 0.25, 0.25, 0.1322], ["Si", "2b", 0.25, 0.75, 0.4433], ["As", "2a", 0.25, 0.25, 0.7266], ["O", "2b", 0.25, 0.75, 0.0008]], "relaxed_in": "r²SCAN", "starting_structure": "a calculated one from the Open Quantum Materials Database"}, "values": {"band_gap_eV": 0.0}, "ground_state": {"method": "r²SCAN", "program": "dft", "energy_above_hull_meV_per_atom": 300, "band_gap_eV": 0.0, "band_gap_with_spin_orbit_eV": 0.0, "magnetic_order": "antiferromagnetic"}, "notes_on_the_results": {"notes": ["The remaining notes are on the crystal's structure and ground state.", "The crystal's relaxation began in space group P4/nmm with 8 atoms in the primitive cell, and didn't keep that symmetry.", "The ground state's moments on uranium are the spins alone, without the orbital moments that spin–orbit coupling brings. The real moments on uranium, and their order, may be quite different, and in many such metals they vanish.", "Against the structure on which the magnetic orders were first compared, the lowest one's relaxation strains the crystal by up to 4.3% and shifts atoms by up to 0.58 Å."]}, "run_times": {"this_property": ["HSE06 single point with band energies (16 atoms, 72 k-points, bands at 10 k-points, spin-polarised): 2.0 h on 16 vCPUs (Intel Xeon).", "HSE06 single point with band energies, 2 runs (16 atoms, 72 k-points, bands at 10 k-points, spin-polarised): 13 to 15 min each on 32 vCPUs (Intel Xeon).", "PBEsol+U single point, 4 runs (16 atoms, 8 k-points, spin-polarised): 30 s to 2.8 min each on 4 vCPUs (Intel Xeon), summing to 4.6 min.", "PBEsol+U search for the lowest filling of the orbitals (16 atoms, 8 k-points, spin-polarised, light settings): 6.5 min on 4 vCPUs (Intel Xeon).", "HSE06 single point with band energies, with its SCF unconverged, 2 runs (16 atoms, 72 k-points, bands at 10 k-points, spin-polarised): 4.7 to 6.7 min each on 32 vCPUs (Intel Xeon).", "Together these used 55 vCPU-hours."]}}